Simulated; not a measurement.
{"formula": "CdCl2", "space_group": "R-3m", "property": "relaxed structure and ground state", "method": {"name": "SCAN", "program": "VASP 6.6.1", "in_general": "The crystal is relaxed with density functional theory in VASP, a plane-wave PAW code, using SCAN, a meta-GGA functional, with spin. DFT starts from a learned potential's guess (PET-MAD or PET-OMat) where that lies near the starting structure, and from the starting structure too where the guess goes far. A few collinear magnetic orders are tried wherever a moment survives, and the relaxation keeps the starting symmetry unless such an order lowers it. All this is at 0 K, for perfectly ordered crystals, without zero-point energy, spin–orbit coupling, a Hubbard U or long-range dispersion forces. VASP gives the energies, forces and stresses, and our own optimiser moves the atoms and the cell, with the stress corrected for the finite cutoff."}, "structure": {"cell": {"a": 3.846, "c": 18.118}, "sites": [["Cd", "3a", 0, 0, 0], ["Cl", "6c", 0, 0, 0.2545]], "relaxed_in": "SCAN", "starting_structure": "a measured one from the Crystallography Open Database", "before_relaxation": {"space_group": "R-3m", "cell": {"a": 3.853, "c": 17.458}, "sites": [["Cd", "3a", 0, 0, 0], ["Cl", "6c", 0, 0, 0.25]]}}, "values": {"volume_Å3_per_atom": 25.79, "density_g_per_cm3": 3.93, "formation_energy_eV_per_atom": -1.358, "band_gap_eV": 4.17, "least_direct_gap_eV": 4.29, "magnetic_order": "none"}, "measured": ["Measured at an unlisted temperature: a = 3.853 Å and c = 17.458 Å (Zeitschrift für Kristallographie 74, 546, 1930; COD 1011332). Cells that old were often given in kX units, and so may be 0.2% too short. The relaxed volume is 3.4% larger. In the measured cell, the relaxed fractional coordinates put every atom within 0.08 Å of its measured place."], "notes_on_the_results": {"notes": ["Relaxed CdCl₂: space group R-3m, 3 atoms in the primitive cell, 25.79 Å³ per atom, 3.93 g/cm³", "Neighbours: Cd has 6 Cl at 2.64 Å [CdCl₆ octahedron, angles 86 to 94°]. Cl has 3 Cd at 2.64 Å. The shortest Cd–Cd distance is 3.85 Å.", "The strongest bonds, judged by their lengths, form layers, and the shortest contact between those is Cl–Cl at 3.88 Å.", "Formation energy: −1.358 eV per atom, from hcp Cd (space group P6_3/mmc) and Cl₂ molecules.", "Magnetism: no moments survive from a start with parallel spins.", "Band gap (SCAN): 4.17 eV, indirect, from the zone-boundary point k = (0, 0.5, 1) to Γ. The least direct gap is 4.29 eV, at Γ. Here k is in the reciprocal axes of the conventional cell."]}, "run_times": {"this_calculation": ["VASP, SCAN single point (3 atoms, 64 k-points, spin-polarised, light settings): 42 s on 4 vCPUs (AMD EPYC).", "The learned potential PET-OMat, finite-difference Hessian to precondition DFT's relaxation, 2 runs (3 atoms): 8 s each on 4 vCPUs.", "VASP, SCAN relaxation, 2 runs (3 atoms): 1.7 min (64 k-points, 4 steps) and 2.7 min (256 k-points, 3 steps) on 4 vCPUs (AMD EPYC).", "VASP, SCAN single point with band energies (3 atoms, 108 k-points, bands at 122 k-points): 2.1 min on 4 vCPUs (AMD EPYC).", "Together these used 30 vCPU-minutes."]}}